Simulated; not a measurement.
{"formula": "CaZnSnF6", "space_group": "P312", "property": "electronic permittivity and Born charges", "method": {"name": "HSE06 perturbation theory, with the ions held, on the structure from r²SCAN", "program": "dft", "known_error": "In our tests of HSE06 on 19 crystals without moments, the electronic permittivity was typically 2% from the measured one, and at worst 35% too low."}, "notes": ["The indices and the reflectance, at normal incidence, hold well below the gap and above the vibrations, and the polarisability is by Clausius and Mossotti's relation. A single permittivity is a mean over directions, and the single index and the reflectance follow from the mean electronic permittivity. The principal indices are listed lowest first, and the birefringence is their spread.", "Tensors have x along a and y in the plane of a and b, and a Born tensor is that of the atom at its site's listed position, with a row for each direction of the field.", "The values leave out spin–orbit coupling.", "The remaining notes are on the crystal's structure and ground state.", "The gap of a halide in r²SCAN is typically 25 to 35% too narrow, by our tests."], "caution": "Some of these results are doubtful; see the notes after them.", "structure": {"cell": {"a": 5.631, "c": 5.004}, "sites": [["Ca", "1a", 0, 0, 0], ["Zn", "1c", "1/3", "2/3", 0], ["Sn", "1f", "2/3", "1/3", 0.5], ["F", "6l", 0.0322, 0.3606, 0.2238]], "relaxed_in": "r²SCAN", "starting_structure": "a calculated one from the Alexandria database"}, "values": {"electronic_permittivity": 2.54, "refractive_index": 1.59, "principal_refractive_indices": [1.591, 1.596, 1.596], "birefringence": 0.004, "reflectance_below_the_gap": 0.052, "electronic_polarisability_Å3_per_formula_unit": 11.1, "electronic_permittivity_tensor": [[2.55, 0, 0], [0, 2.55, 0], [0, 0, 2.53]], "born_charges_e": [{"site": "Ca", "mean": 2.43, "tensor": [[2.54, 0, 0], [0, 2.54, 0], [0, 0, 2.2]]}, {"site": "Zn", "mean": 2.42, "tensor": [[2.43, 0, 0], [0, 2.43, 0], [0, 0, 2.38]]}, {"site": "Sn", "mean": 3.14, "tensor": [[3.11, 0, 0], [0, 3.11, 0], [0, 0, 3.21]]}, {"site": "F", "mean": -1.33, "tensor": [[-1.63, -0.12, 0.78], [-0.06, -1.06, 0.05], [0.77, 0.09, -1.3]]}]}, "ground_state": {"method": "r²SCAN", "program": "dft", "energy_above_hull_meV_per_atom": 111, "magnetic_order": "none"}, "notes_on_the_results": {"notes": ["The structure's stability wasn't tested in HSE06. In r²SCAN a vibration at Γ is imaginary, at 49i cm⁻¹."]}, "run_times": {"this_property": ["HSE06 single point (9 atoms, 3×3×3 k-mesh): 7 s on 16 vCPUs (AMD EPYC).", "HSE06 DFPT permittivity and Born charges with their ground state (9 atoms, 3×3×3 k-mesh, further k-points of its own for the field's response): 37 s on 16 vCPUs (Intel Xeon).", "Together these used 12 vCPU-minutes."]}}